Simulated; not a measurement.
{"formula": "TlNp2Cl7", "space_group": "C2/m", "property": "orbital make-up of the electronic states", "method": {"name": "r²SCAN+U (U = 1 eV on Np), with Löwdin's projections of the states", "program": "dft", "known_error": "We haven't tested it with a U on an f shell, and without a U another choice of orbitals often changes a share by 10 to 60% of itself, and typically moves a centre by 0.1 eV, or by 0.3 for an early metal's d and 0.7 for a metal's p."}, "notes": ["The DFT code projects the states on free atoms' orbitals, made orthogonal by Löwdin's method, and our own script averages over energy, so counts and shares are approximate.", "A shell's centre is the mean energy of the middle 80% of its filled states, over all its element's atoms, and its marks are the means around their 10% and 90% points. Its count includes its share of the bonds, so a formally empty shell has one too.", "Energies are from the valence-band top, and states are counted down to −12 eV, or −17 for Tl 6s, Tl 6p, Np 6d and Cl 3p. A shell may have gaps between its marks, so its centre is a mean and needn't be a level. Weight in a distant band can pull a mark far out, and the centre too.", "The U lowers the filled states of the shell that it acts on and raises the empty ones, so these figures depend on its size.", "In reality the 5f states of Np are much changed by spin–orbit coupling and by correlation, which are left out, so their figures are only a rough guide.", "The shares of the highest filled and the lowest empty state are means over any states that are degenerate with them. Those within 0.3 eV can differ, since a flatter band nearby can outweigh that state.", "The rest of the states lies in shells that aren't named, such as most elements' outer s, or in no orbital, as between the atoms. Most metals' empty p shells aren't projected on, so their neighbours' counts and shares take in part of that weight.", "The d shell of Np is wide enough to take in part of the neighbours' states, so its weight in the filled states can be too high.", "These states are calculated without spin–orbit coupling, which would split Tl 6p.", "The remaining notes are on the crystal's structure and ground state.", "The ground state's moments on neptunium are the spins alone, without the orbital moments that spin–orbit coupling brings. The real moments on neptunium, and their order, may be quite different, or they may vanish.", "With spin–orbit coupling a gap in r²SCAN+U is usually too narrow, so it needn't be nearer the real one than the gap without.", "r²SCAN+U can choose the wrong magnetic order, or give one to a crystal that really has none."], "caution": "The crystal's structure or ground state is in some doubt; see the notes after the results.", "structure": {"cell": {"a": 14.021, "b": 8.784, "c": 5.482, "beta": 99.3}, "sites": [["Tl", "2a", 0, 0, 0], ["Np", "4i", 0.3017, 0, 0.4906], ["Cl", "2d", 0, 0.5, 0.5], ["Cl", "4i", 0.2755, 0, 0.9831], ["Cl", "8j", 0.1362, 0.1922, 0.4218]], "relaxed_in": "r²SCAN+U (U = 1 eV on Np)", "starting_structure": "a calculated one from the Alexandria database"}, "values": {"filled_shells": {"Tl 6s": {"electrons_per_atom": 2.0, "centre_eV": -4.62, "lower_mark_eV": -5.5, "upper_mark_eV": -2.2}, "Tl 6p": {"electrons_per_atom": 0.5, "centre_eV": null, "lower_mark_eV": null, "upper_mark_eV": -2.5}, "Np 6d": {"electrons_per_atom": 1.6, "centre_eV": null, "lower_mark_eV": null, "upper_mark_eV": -2.8}, "Np 5f": {"electrons_per_atom": 4.2, "centre_eV": -0.38, "lower_mark_eV": -1.9, "upper_mark_eV": -0.1}, "Cl 3p": {"electrons_per_atom": 5.4, "centre_eV": -3.13, "lower_mark_eV": -4.3, "upper_mark_eV": -2.2}}, "shares_within_0.3_eV_of_the_valence_band_top_percent": {"Np 5f": 88, "Cl 3p": 10, "Np 6d": 1, "the rest": 1}, "shares_within_0.3_eV_of_the_conduction_band_bottom_percent": {"Np 5f": 92, "Np 6d": 4, "Cl 3p": 2, "Tl 6p": 1, "the rest": 1}, "shares_of_the_highest_filled_state_percent": {"Np 5f": 83, "Cl 3p": 16, "Np 6d": 1}, "shares_of_the_lowest_empty_state_percent": {"Np 5f": 92, "Tl 6p": 3, "Np 6d": 3, "the rest": 3}, "other_spins_edge_below_the_valence_band_top_eV": 1.77, "other_spins_edge_above_the_conduction_band_bottom_eV": 0.62, "top_and_bottom_have_opposite_spins": false}, "ground_state": {"method": "r²SCAN+U", "program": "dft", "energy_above_hull_meV_per_atom": 73, "magnetic_order": "ferromagnetic", "kind_of_order_is_decided_in_this_method": false}, "notes_on_the_results": {"notes": ["Part of Tl 6p lies far down, among the s bands, which pull its lower mark down to −15.2 eV, and can pull its centre too, which comes out at −5.34 eV, so neither is given as a value.", "Part of Np 6d lies far down, among the s bands, which pull its lower mark down to −15.2 eV, and can pull its centre too, which comes out at −5.64 eV, so neither is given as a value.", "The remaining notes are on the crystal's structure and ground state.", "The magnetic order is undecided, since the lowest states are too close to rank with confidence.", "The gap depends on the order: in r²SCAN+U and on the same k-points, another state, with opposed spins and no net moment, has a gap that is 0.15 eV wider.", "The electrons with a U may settle in several states, and this is the lowest that a search found in this cell."]}, "run_times": {"this_property": ["r²SCAN+U single point with density of states (10 atoms, 80 k-points, 640-point k-mesh for the density of states, spin-polarised): 69 s on 16 vCPUs (Intel Xeon)."]}}